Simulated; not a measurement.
{"formula": "CsRb2KI4", "space_group": "P2/m", "property": "effective masses", "method": {"name": "r²SCAN+rVV10 without spin–orbit coupling or phonons, as the bare bands' conductivity masses, averaged over each edge's carriers at 300 K", "program": "The DFT code and BoltzTraP2 26.3.1", "known_error": "In our tests against HSE06 with spin–orbit coupling, r²SCAN's mean masses were 8% off for the electrons of 12 semiconductors and 13% off for the holes of nine, which were mostly too light."}, "notes": ["A carrier's mass is the harmonic mean over directions.", "The distance to the next band is the least at one k-point, among the states within 0.1 eV of the edge.", "Spin–orbit coupling on its heavy atoms can change the masses markedly.", "The remaining notes are on the crystal's structure and ground state.", "The gap of a halide in r²SCAN+rVV10 is typically 25 to 35% too narrow, by our tests.", "With spin–orbit coupling a gap in r²SCAN+rVV10 is usually too narrow, so it needn't be nearer the real one than the gap without."], "structure": {"cell": {"a": 8.972, "b": 5.179, "c": 9.011, "beta": 109.37}, "sites": [["Cs", "1a", 0, 0, 0], ["Rb", "1e", 0.5, 0.5, 0], ["Rb", "1g", 0.5, 0, 0.5], ["K", "1f", 0, 0.5, 0.5], ["I", "2m", 0.2472, 0, 0.7375], ["I", "2n", 0.256, 0.5, 0.2644]], "relaxed_in": "r²SCAN+rVV10", "starting_structure": "a calculated one from the Alexandria database"}, "values": {"electron_mass_mₑ": 0.35, "electron_density_of_states_mass_mₑ": 0.35, "effective_density_of_conduction_states_at_300_K_per_cm3": 5.1e+18, "conduction_bottom_at": "Γ", "distance_to_the_next_conduction_band_eV": 0.5, "hole_mass_mₑ": 2.5, "hole_masses_by_direction_mₑ": {"along b": 2.2, "at 2° from [101]": 2.3, "at 2° from [10−1]": 3.0}, "hole_density_of_states_mass_mₑ": 4.4, "effective_density_of_valence_states_at_300_K_per_cm3": 2.3e+20, "valence_top_at": "Γ", "distance_to_the_next_valence_band_eV": 0.0}, "ground_state": {"method": "r²SCAN+rVV10", "program": "dft", "energy_above_hull_meV_per_atom": 21, "magnetic_order": "none"}, "run_times": {"this_property": ["r²SCAN+rVV10 single point with band energies, 6 runs (8 atoms, 32 k-points): from 8 s (bands at 247 k-points) to 23 s (bands at 320 k-points) on 16 vCPUs (Intel Xeon), summing to 80 s.", "BoltzTraP2, band interpolation and Boltzmann transport (8 atoms, 10 bands, 612 irreducible k-points): 17 s on 4 vCPUs (Intel Xeon).", "Together these used 22 vCPU-minutes."]}}